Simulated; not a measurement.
{"molecule": "BF(OH)2", "what": "The cross section and rate for the ionisation of fluorodihydroxyborane by electrons, with its polarisability, in the gas", "formula": "H2BFO2", "ligands": {"OH": "hydroxo"}, "about": "Each species is calculated as one molecule in vacuum, in its lowest form found. Molecules are chosen to fill series, and some have never been made.", "series": ["The ions of MF(OH)2, in the gas", "The ions of B(OH)2X, in the gas", "The ions of BFX2, in the gas", "The ions of BF₃₋ₙ(OH)ₙ, in the gas", "The ions of BF(OH)ₙ, in the gas"], "method": {"structure": "The lowest form found of the neutral, a singlet, from starts that the learned potential OrbMol-v2 proposed. It was relaxed in ωB97X-D3(BJ), in PySCF.", "cross_section": "The binary-encounter-Bethe (BEB) model of Kim and Rudd (Phys. Rev. A 50, 3954), a formula with no fitted constant, on the binding and kinetic energies of Hartree–Fock orbitals from PySCF 2.15.1. Those are in def2-TZVP. The level with the largest share (100%) of the orbital that ωB97X-D3(BJ)'s ion lacks is moved to ωB97M-V's vertical ionisation energy, as is any that lies above that, and the others keep Hartree–Fock's energies, which are often too deep. The rates depend strongly on those levels, so they're rougher than the peak. It's the total over all the ions that a collision gives, but leaves out excitation followed by autoionisation. Orbitals of like energies are listed together.", "on_G₀W₀'s_levels": "The same sum, on ωB97X-D3(BJ)'s orbitals in that basis, with their binding energies from PySCF's G₀W₀ (density-fitted, by analytic continuation), and with no level moved. Each estimates a band of the photoelectron spectrum, without spin–orbit coupling, though beyond about 20 eV a real band often breaks up into satellites. Levels that DFT puts deeper than 40 eV only keep DFT's energies, and are marked so. A level's make-up is Löwdin's, in the free atoms' orbitals.", "dipole_and_polarisability": "ωB97M-V without its VV10 term, in PySCF, with all electrons in x2c-TZVPPall and diffuse functions. The polarisability is the electronic part alone, from the dipole in small static fields."}, "checks_against_measurements": ["On 13 measured peak cross sections of main-group molecules (etchants, CO2 and halides of Si, Ga, Ge and Sn), BEB on Hartree–Fock's levels is off by a mean of 1.54 Å² (20.6%), and it misses the limits that were set beforehand (20% in values, 50% in their differences, and 85% of those with the right sign). Its mean signed error is -9.8%, and its largest is 3.71 Å². Its differences between related molecules are 38% off, and 10 of the 11 that are clearly not zero have the right sign. On those 13, BEB on G₀W₀'s levels is off by 22.7%, and misses the limits too. On 7 more (alcohols, oxides of nitrogen and C2H2), which are too few to judge, the two are off by 12.5% and 20.6%, or 16.1% and 19.5% with a rough value for SiMe4.", "The rates, and the cross sections away from the peak, aren't checked.", "On 240 measured photoelectron bands up to 20 eV, of 50 small closed-shell molecules with no metal (matched in order), G₀W₀ is off by a mean of 0.24 eV (1.6%) and at most 1.0 eV, which passes the limit of 3% that was set beforehand. On 58 measured first bands of closed shells, many with heavy atoms, G₀W₀ is off by a mean of 0.15 eV (1.3%) and at most 0.5 eV, which passes the limit of 3% that was set beforehand. Radicals' aren't checked.", "On 16 measured polarisabilities (of hydrides, halides, three metallocenes and OsO4), ωB97M-V is off by a mean of 0.31 Å³ (3.6%), which passes the limit of 6% that was set beforehand, as do its trends. It had no case like this one, so this counts as unchecked."], "vertical_ionisation_energy_eV": {"ωB97M-V": 12.67, "PBE0-D3(BJ)": 12.46, "r²SCAN-D4": 12.26, "B2GP-PLYP-D3(BJ)": 12.84, "CCSD(T)": 12.93}, "Hartree–Fock_orbitals_[binding_eV,kinetic_eV,electrons]": [[14.2, 61.8, 2, "moved to the ionisation energy"], [15.7, 64.1, 4], [15.9, 66.9, 2], [17.9, 77.3, 2], [18.6, 73.6, 2], [20.1, 68.3, 2], [20.9, 54.4, 2], [21.9, 64.8, 2], [37.2, 74.0, 2], [38.1, 71.9, 2], [43.8, 102.1, 2], [209.6, 296.7, 2], [560.1, 794.3, 4], [715.5, 1013.3, 2]], "BEB_cross_section_Å²": {"15 eV": 0.117, "20 eV": 0.791, "30 eV": 2.57, "50 eV": 4.52, "70 eV": 5.32, "100 eV": 5.65, "200 eV": 5.08, "500 eV": 3.29, "1000 eV": 2.07}, "its_peak": {"eV": 106, "Å²": 5.66}, "BEB_rate_coefficient_for_Maxwellian_electrons_m³_per_s": {"kT = 2 eV": {"value": 2.1e-17, "with_the_methods'_highest_and_lowest_ionisation_energies": [1.9e-17, 2.5e-17]}, "kT = 3 eV": {"value": 3e-16, "with_the_methods'_highest_and_lowest_ionisation_energies": [2.8e-16, 3.3e-16]}, "kT = 5 eV": {"value": 3.1e-15, "with_the_methods'_highest_and_lowest_ionisation_energies": [3.1e-15, 3.3e-15]}, "kT = 10 eV": {"value": 2.4e-14, "with_the_methods'_highest_and_lowest_ionisation_energies": [2.4e-14, 2.5e-14]}}, "on_G₀W₀'s_levels": {"G₀W₀_levels_[binding_eV,kinetic_eV,electrons,make-up]": [[12.9, 63.5, 2, "99% O 2p"], [14.2, 67.1, 2, "65% O 2p, 29% F 2p"], [14.3, 75.2, 2, "63% O 2p, 30% F 2p"], [14.5, 65.5, 2, "86% O 2p"], [16.1, 77.3, 2, "63% F 2p, 27% O 2p"], [16.8, 67.6, 2, "65% F 2p"], [18.5, 73.2, 2, "60% F 2p, 24% O 2p"], [19.6, 54.9, 2, "64% O 2p"], [20.4, 60.4, 2, "56% O 2p"], [32.5, 74.7, 2, "70% O 2s"], [33.2, 72.8, 2, "66% O 2s"], [37.9, 102.1, 2, "80% F 2s"], [188.9, 296.2, 2, "99% B 1s", "DFT's"], [523.6, 793.8, 4, "100% O 1s", "DFT's"], [673.8, 1012.8, 2, "100% F 1s", "DFT's"]], "BEB_cross_section_Å²": {"15 eV": 0.165, "20 eV": 1.13, "30 eV": 3.14, "50 eV": 5.27, "70 eV": 6.1, "100 eV": 6.4, "200 eV": 5.67, "500 eV": 3.64, "1000 eV": 2.29}, "its_peak": {"eV": 102, "Å²": 6.4}, "BEB_rate_coefficient_for_Maxwellian_electrons_m³_per_s": {"kT = 2 eV": 2.9e-17, "kT = 3 eV": 4.1e-16, "kT = 5 eV": 4.1e-15, "kT = 10 eV": 3e-14}, "agreement": "Its first level, at 12.94 eV, is 2% above ωB97M-V's vertical ionisation energy. Its peak is 13% above that on Hartree–Fock's levels, and its rate at kT = 3 eV is 37% above theirs."}, "in_ωB97M-V": {"dipole_moment_D": 1.86, "mean_polarisability_Å³": 3.57}, "atoms_in_ωB97X-D3(BJ)_Å": "B 0.000 0.000 0.000; F -0.341 -1.280 -0.200; O 1.215 0.411 -0.444; H 1.380 1.340 -0.260; O -0.858 0.855 0.633; H -1.683 0.438 0.897", "run_times": ["ωB97X-D3(BJ) relaxations of a neutral species, with its vibrations, and its single points in four functionals and with spin–orbit coupling, and its ions at that structure, its Hartree–Fock orbitals and its dipole in small fields, in PySCF (6 atoms): 82 s on 4 vCPUs (AMD EPYC).", "ωB97X-D3(BJ) single points of a neutral and its cation, with the neutral's Hartree–Fock orbitals and G0W0 levels, in PySCF (6 atoms): 16 s on 4 vCPUs (AMD EPYC)."]}